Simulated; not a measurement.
{"formula": "GdRh3C", "space_group": "Pm-3m", "property": "orbital make-up of the electronic states", "method": {"name": "r²SCAN, with Löwdin's projections of the states", "program": "our DFT code", "known_error": "In our tests on 61 crystals, our DFT code and VASP agreed within 0.05 eV on a centre and 1 point on a share nine times in ten, but another choice of orbitals often changes a share by 10 to 60% of itself, and typically moves a centre by 0.1 eV, or by 0.3 for an early metal's d and 0.7 for a metal's p."}, "notes": ["Our DFT code projects the states on free atoms' orbitals, made orthogonal by Löwdin's method, and our own script averages over energy, so counts and shares are approximate.", "A shell's centre is the mean energy of the middle 80% of its filled states, over all its element's atoms, and its marks are the means around their 10% and 90% points. Its count includes its share of the bonds, so a formally empty shell has one too.", "r²SCAN puts Gd's filled 4f states about 3 eV too high, and its empty ones too low.", "Energies are from the Fermi level, and states are counted down to −12 eV, or −17 for Gd 5d and C 2p. A shell may have gaps between its marks, so its centre is a mean and needn't be a level. Weight in a distant band can pull a mark far out, and the centre too.", "Densities of states are of both spins, and are converged to about 5%, except beside narrow peaks and in dips. Those at the Fermi level are averaged over about 0.1 eV, so beside a steep edge they take in its tail.", "The rest of the states lies in shells that aren't named, such as most elements' outer s, or in no orbital, as between the atoms. Most metals' empty p shells aren't projected on, so their neighbours' counts and shares take in part of that weight.", "The d shell of Gd is wide enough to take in part of the neighbours' states, so its weight in the filled states and at the Fermi level can be too high.", "These states are calculated without spin–orbit coupling, which would split Gd 4f.", "The remaining notes are on the crystal's structure and ground state.", "r²SCAN can choose the wrong magnetic order in a metal."], "caution": "The crystal's structure or ground state is in some doubt; see the notes after the results.", "values": {"filled_shells": {"Gd 5d": {"electrons_per_atom": 2.0, "centre_eV": -3.3, "lower_mark_eV": -5.5, "upper_mark_eV": -1.5}, "Gd 4f": {"electrons_per_atom": 7.1, "centre_eV": -4.89, "lower_mark_eV": -5.0, "upper_mark_eV": -4.6}, "Rh 4d": {"electrons_per_atom": 8.1, "centre_eV": -2.92, "lower_mark_eV": -5.5, "upper_mark_eV": -1.1}, "C 2p": {"electrons_per_atom": 3.1, "centre_eV": -5.87, "lower_mark_eV": -7.4, "upper_mark_eV": -3.0}}, "states_at_the_fermi_level_per_eV_per_atom": 0.11, "mean_states_per_eV_per_atom_in_ranges_from_the_fermi_level": {"−1.5 to 0 eV": 0.52, "−0.3 to 0 eV": 0.16, "0 to 0.3 eV": 0.13, "0 to 1.5 eV": 0.55}, "shares_at_the_fermi_level_percent": {"Rh 4d": 76, "C 2p": 12, "Gd 5d": 3, "the rest": 10}, "states_at_the_fermi_level_per_eV_per_atom_of_its_element": {"Gd 5d": 0.015, "Gd 4f": 0.001, "Rh 4d": 0.13, "C 2p": 0.061}}, "structure": {"cell": {"a": 4.166}, "sites": [["Gd", "1a", 0, 0, 0], ["Rh", "3c", 0, 0.5, 0.5], ["C", "1b", 0.5, 0.5, 0.5]], "relaxed_in": "r²SCAN", "starting_structure": "a calculated one from the Materials Project"}, "ground_state": {"method": "r²SCAN", "program": "our DFT code", "energy_above_hull_meV_per_atom": 7, "magnetic_order": "antiferromagnetic", "kind_of_order_is_decided_in_this_method": false}, "notes_on_the_results": {"notes": ["Within 1.5 eV of the Fermi level the density of states, per eV and atom and averaged over about 0.1 eV, is highest (0.96) at the lower end of that range. Within 1.5 eV of the Fermi level it is lowest (0.093) at +0.10 eV.", "The remaining notes are on the crystal's structure and ground state.", "The magnetic order is undecided, since the lowest states are too close to rank with confidence."]}, "run_times": {"this_property": ["Our DFT code, r²SCAN single point with density of states (10 atoms, 8×8×8 k-mesh, 14×14×14 k-mesh for the density of states, spin-polarised): 2.0 min on 16 vCPUs (AMD EPYC)."]}}